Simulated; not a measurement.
{"formula": "YRh4GaSn2", "space_group": "R-3m", "property": "relaxed structure and formation energy", "method": {"name": "r²SCAN", "program": "dft", "known_error": "On alloys and other crystals with few anions or none in our tests, it missed measured formation enthalpies by 0.05 eV per atom and volumes by 1.5% on average. Its competing phases and elements may have used any of our builds. Put on one zero, their energies agreed within 0.13 meV per atom in nine of ten, but about one magnetic run in fifty ended in another state."}, "notes": ["A learned potential took the relaxation's first steps, and DFT finished it. No distortion of lower symmetry was looked for, except any that an order of spins or orbitals brings, so the crystal may be unstable against one.", "The values with spin–orbit coupling rest on a further run, with no atom moved. All the others leave it out.", "The hull is built from a list of measured and predicted phases of these elements, in the same method. Most of those were relaxed by a learned potential and then loosely by DFT, which in a few left the potential's cell as it was.", "In our tests the cohesive energies of 22 transition metals missed by 0.4 eV per atom on average, and a compound carries its elements' errors in proportion.", "The states at the Fermi level are averaged over about 0.1 eV.", "A label such as Rh1 counts that element's sites, in the structure's order.", "Our list of phases has no other structure of this formula, so none was compared.", "r²SCAN puts grey tin, the reference for Sn, about 0.1 eV per atom too far below white tin, the metal (against the real difference in Mehl et al., arXiv:2010.07168). So a metal's formation energy can be about 0.1 eV too high for each Sn atom, as our fit to measured intermetallics also finds, with a wide scatter. That changes its energy above the hull only where elemental Sn is a competing phase."], "structure": {"cell": {"a": 4.496, "c": 23.403}, "sites": [["Y", "3a", 0, 0, 0], ["Rh", "6c", 0, 0, 0.1319], ["Rh", "6c", 0, 0, 0.3968], ["Ga", "3b", 0, 0, 0.5], ["Sn", "6c", 0, 0, 0.2496]], "relaxed_in": "r²SCAN", "before_relaxation": {"source": "a calculated one from the Alexandria database", "space_group": "R-3m", "cell": {"a": 4.551, "c": 23.261}, "sites": [["Y", "3a", 0, 0, 0], ["Rh", "6c", 0, 0, 0.1313], ["Rh", "6c", 0, 0, 0.3945], ["Ga", "3b", 0, 0, 0.5], ["Sn", "6c", 0, 0, 0.2507]]}}, "values": {"formation_energy_eV_per_atom": -0.679, "energy_above_hull_meV_per_atom": 67, "cohesive_energy_eV_per_atom": 5.08, "band_gap_eV": 0.0, "states_at_fermi_level_per_eV_per_atom": 0.53, "unenhanced_sommerfeld_coefficient_mJ_per_K2_per_mol_of_atoms": 1.25, "density_g_per_cm3": 9.82, "volume_Å3_per_atom": 17.07, "magnetic_order": "none", "formation_energy_with_spin_orbit_eV_per_atom": -0.675, "band_gap_with_spin_orbit_eV": 0.0, "states_at_fermi_level_with_spin_orbit_per_eV_per_atom": 0.54, "dimensions_of_bonding": 3, "is_polar": false, "nearest_neighbours_Å": {"Rh–Ga": 2.41, "Rh–Sn": 2.64, "Y–Rh": 2.99}, "neighbours": {"Y": "8 Rh (6 at 2.99 and 2 at 3.09 Å) and 6 Sn at 3.25 Å", "Rh1": "3 Ga at 2.72 Å, 4 Sn (1 at 2.75 and 3 at 2.83 Å), 6 Rh (3 at 3.05 and 3 at 3.06 Å) and 1 Y at 3.09 Å", "Rh2": "1 Ga at 2.41 Å, 3 Sn at 2.64 Å, 3 Y at 2.99 Å and 3 Rh at 3.05 Å", "Ga": "8 Rh (2 at 2.41 and 6 at 2.72 Å, the nearest two 180° apart) [cube]", "Sn": "7 Rh (3 at 2.64, 1 at 2.75 and 3 at 2.83 Å), 3 Ga at 3.24 Å and 3 Y at 3.25 Å"}, "lowest_mixture_of_other_formulas": [{"formula": "Y3Rh9Ga2Sn3", "space_group": "P-62m", "share_of_atoms": 0.49, "formation_energy_eV_per_atom": -0.822, "structure_is_by_analogy": true}, {"formula": "RhSn", "space_group": "Pnma", "share_of_atoms": 0.211, "formation_energy_eV_per_atom": -0.488, "structure_is_by_analogy": true}, {"formula": "Y4Rh7Sn6", "space_group": "Im-3m", "share_of_atoms": 0.164, "formation_energy_eV_per_atom": -0.865, "structure_is_by_analogy": true}, {"formula": "RhGa", "space_group": "Pm-3m", "share_of_atoms": 0.135, "formation_energy_eV_per_atom": -0.727, "structure_is_from": "the Materials Project"}], "energy_above_that_mixture_meV_per_atom": 67}, "notes_on_the_results": {"notes": ["The formation energy is relative to hcp Y (ferromagnetic in r²SCAN, unlike the real metal; the moments lower that metal by about 40 meV per Y atom), fcc Rh, α-Ga and grey Sn.", "The RhSn in the mixture lies 27 meV per atom below a measured form, which is in space group P2_13 (COD 1538742).", "No lower state came from starting with parallel or opposed spins."]}, "run_times": {"relaxation_and_ground_state": ["The learned potential PET-MAD, first guess at the structure, which DFT may not use (8 atoms): 11 s on 4 vCPUs (Intel Xeon).", "r²SCAN single point, 11 runs: from 8 s (8 atoms, 256 k-points, light settings) to 28 s (16 atoms, 128 k-points, spin-polarised, light settings) on 4 vCPUs (AMD EPYC), summing to 2.8 min.", "r²SCAN relaxation (8 atoms, 338 k-points, 6 steps): 11 s on 16 vCPUs (AMD EPYC).", "r²SCAN single point with band energies (8 atoms, 392 k-points, bands at 180 k-points): 9 s on 16 vCPUs (AMD EPYC).", "r²SCAN single point with density of states (8 atoms, 196 k-points, 1,568-point k-mesh for the density of states): 16 s on 4 vCPUs (AMD EPYC).", "r²SCAN+SOC single point with density of states (8 atoms, 196 k-points, 1,568-point k-mesh for the density of states): 14 s on 16 vCPUs (AMD EPYC).", "Together these used 22 vCPU-minutes."]}}